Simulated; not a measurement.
{"formula": "C13H14Cl2N2Pb", "space_group": "P2_1/m", "property": "surface energy and band edges", "of": {"face": "(1 0 -1)", "termination": "Pb, with 2 H at 0.39 Å beneath it as cut"}, "method": {"name": "r²SCAN+rVV10 on a slab, with HSE06 for the band edges that are marked so", "program": "dft", "known_error": "In our tests on ten faces, ionisation energies were on average 0.4 eV off in HSE06 and 0.8 in r²SCAN, and up to 1.1 and 1.7 too low (MgO), and seven faces' affinities 0.3 and 0.4 eV off on average, and up to 0.9 and 1.2; the surface energy is untested."}, "notes": ["The band edges are the crystal's own, and leave out the face's states in the gap.", "Layers, chains or molecules can stay where the learned potential left them, with forces under the limit, so the outer atoms' moves are unsure.", "The cut isn't flat, but goes round some atoms.", "The cut breaks 2.4 Pb–Cl (2.91 to 2.95 Å) bonds per nm², for the two new faces together.", "The slab is bare and stoichiometric. A learned potential (PET-OMat) chose its cut and starting positions, from which r²SCAN+rVV10 relaxed it, with its middle held. A reconstruction may have been missed.", "The remaining notes are on the crystal's structure and ground state.", "Without spin–orbit coupling, the gap in r²SCAN+rVV10 of a halide of Tl or Pb is typically about 10% too narrow."], "caution": "The crystal's structure or ground state is in some doubt; see the notes after the results.", "structure": {"cell": {"a": 4.168, "b": 15.192, "c": 11.113, "beta": 101.97}, "sites": [["N", "4f", 0.1415, 0.0779, 0.2365], ["H", "2e", 0.0789, 0.25, 0.8318], ["H", "2e", 0.9031, 0.25, 0.672], ["H", "4f", 0.0919, 0.5747, 0.9456], ["H", "4f", 0.1002, 0.5753, 0.4515], ["H", "4f", 0.3861, 0.1702, 0.6299], ["H", "4f", 0.3612, 0.0706, 0.9309], ["H", "4f", 0.3535, 0.0701, 0.4209], ["H", "4f", 0.5637, 0.1695, 0.7892], ["Pb", "2e", 0.2553, 0.25, 0.2272], ["C", "2e", 0.1342, 0.25, 0.7396], ["C", "4f", 0.0521, 0.5387, 0.8595], ["C", "4f", 0.0533, 0.544, 0.3617], ["C", "4f", 0.158, 0.0838, 0.7371], ["C", "4f", 0.2033, 0.0415, 0.8507], ["C", "4f", 0.1953, 0.0362, 0.3448], ["C", "4f", 0.3316, 0.1678, 0.7221], ["Cl", "2e", 0.6672, 0.25, 0.0407], ["Cl", "2e", 0.8634, 0.25, 0.4124]], "relaxed_in": "r²SCAN+rVV10", "starting_structure": "a measured one from the Crystallography Open Database", "slab": {"atoms": 320, "thickness_A": 20.5, "surface_cell": {"a": 11.03, "b": 15.19, "gamma": 90.0}}}, "values": {"surface_energy_J_per_m2": 0.19, "ionisation_energy_eV": 5.43, "electron_affinity_eV": 2.21, "ionisation_energy_hse06_eV": 5.85, "electron_affinity_hse06_eV": 1.8, "gap_at_face_eV": 2.69, "filled_surface_states_above_valence_top_eV": 0.53, "tensile_surface_stress_averaged_over_directions_N_per_m": 0.1, "outer_atoms_move_out_from_slab_middle_A": {"Pb": 0.03}}, "ground_state": {"method": "r²SCAN+rVV10", "program": "dft", "energy_above_hull_meV_per_atom": 153, "magnetic_order": "none"}, "notes_on_the_results": {"notes": ["The values leave out spin–orbit coupling, which takes the crystal's gap from 3.22 to 3.16 eV, and can move both band edges.", "The remaining notes are on the crystal's structure and ground state.", "The crystal's relaxation moved far from the starting structure.", "Its volume ends 6% smaller than in the measured structure from which it began. The calculation leaves out thermal and zero-point expansion."]}, "run_times": {"this_property": ["The learned potential PET-OMat, first guess at the structure, which DFT may not use (64 atoms): 29 s on 4 vCPUs (Intel Xeon).", "The learned potential PET-OMat, screening and relaxations of candidate slabs, 5 runs: from 8 s (at most 128 atoms) to 23 min (at most 200 atoms, 8 faces) on 16 vCPUs (Intel Xeon), summing to 43 min.", "r²SCAN+rVV10 relaxation in a fixed cell, 8 runs (cell with vacuum): from 52 s (128 atoms, 8 k-points, 9 steps) to 4.5 min (192 atoms, 8 k-points, 12 steps) on 16 vCPUs, summing to 17 min.", "r²SCAN+rVV10 single point, 15 runs: from 12 s (64 atoms, 30 k-points) to 4.1 min (320 atoms, 4 k-points, cell with vacuum) on 16 vCPUs, summing to 13 min.", "r²SCAN+rVV10 single point with band energies, 6 runs: from 7 s (64 atoms, 12 k-points, bands at 1 k-point) to 2.9 min (320 atoms, 4 k-points, bands at 12 k-points, cell with vacuum) on 16 vCPUs, summing to 7.7 min.", "HSE06 single point with band energies (64 atoms, 10 k-points, bands at 2 k-points): 26 s on 32 vCPUs (AMD EPYC).", "HSE06 single point, 4 runs (cell with vacuum): from 38 s (128 atoms, 3 k-points) to 7.3 min (192 atoms, 2 k-points) on 16 vCPUs, summing to 10 min.", "Together these used 24 vCPU-hours.", "These runs were for 4 cuts of its faces together."]}}